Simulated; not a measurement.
{"formula": "Ca3Mn2O6", "space_group": "I4/mmm", "property": "magnetocrystalline anisotropy and orbital moments", "method": {"name": "r²SCAN with spin–orbit coupling, in the projected form, by second variation", "program": "dft", "known_error": "Our tests hardly cover such a crystal, and so don't give its error. r²SCAN has no unique form for spins that can tilt. On 60 random magnets with small cells, in the DFT code but with older PAW data and coarser k-meshes, the spin–orbit part in its multicollinear form, which we trust less, differed from the projected form's by a median of 21%, and had the other sign for 6. In the projected form, second variation came within 10% of self-consistent runs for 56 of the 58 of those that had both."}, "notes": ["None of the insulators with first-row d³ or high-spin d⁵ ions that we set against measurement had a measured anisotropy over 0.3 meV per magnetic atom. Where the calculated one was larger, PBE and r²SCAN have differed by as much as a factor of two or three.", "The anisotropy is for 0 K, and includes the dipolar energy. We haven't tested the orbital moments against measurements.", "An element's sites are numbered as they come in the structure.", "The remaining notes are on the crystal's structure and ground state.", "In our tests on oxides, the gap in r²SCAN with a U missed measured ones by 0.5 eV on average, and was about as often too wide as too narrow.", "r²SCAN+U can choose the wrong magnetic order, or give one to a crystal that really has none."], "caution": "Some of these results are doubtful; see the notes after them.", "values": {"anisotropy_constant_MJ_per_m3": 1.32, "anisotropy_energy_meV_per_magnetic_atom": 0.55, "easy_axis": "c", "direction_is_clear_of_the_known_error": null, "orbital_moments_μB": {"spins along c": {"Mn": -0.021}, "spins along [1 −1 0]": {"Mn": -0.002}}}, "structure": {"cell": {"a": 3.733, "c": 19.165}, "sites": [["Ca", "2a", 0, 0, 0], ["Ca", "4e", 0, 0, 0.1854], ["Mn", "4e", 0, 0, 0.4056], ["O", "4e", 0, 0, 0.3014], ["O", "8g", 0, 0.5, 0.0809]], "relaxed_in": "r²SCAN+U (U = 1.7 eV on Mn)", "starting_structure": "a calculated one from the Alexandria database"}, "ground_state": {"method": "r²SCAN+U", "program": "dft", "energy_above_hull_meV_per_atom": 62, "magnetic_order": "antiferromagnetic"}, "notes_on_the_results": {"notes": ["In the calculated order, spins are opposed in all of the Mn–Mn pairs at 3.62 Å and in all at 3.73 Å. The real crystal's pattern can be another.", "These values may be far off, even in sign, since it is an insulator whose Mn has 4 of one spin's d orbitals, and none of the other's, over 80% full.", "Spin–orbit coupling is added to the collinear state by second variation. In r²SCAN the spin moments within atomic spheres are Mn ±2.95, O1 ±0.14 μB. This calculation leaves out the U, so its moments and gap differ from the ground state's. Without spin–orbit coupling, and on a rough k-mesh, the gap is about 1.0 eV.", "The easiest direction comes out as c. Spins along [1 −1 0] cost 0.55 meV per magnetic atom more, and along [110], the hardest, 0.55. The barrier between the first two is K = 1.32 MJ/m³. The order has less symmetry than the crystal, and this is for the domain whose spins are reversed by the shortest step along [1 −1 1] and kept by that along [111].", "In meV per magnetic atom, the energy along [1 −1 0] less that along c is made of +0.54 from spin–orbit coupling in second variation and +0.01 from the dipolar fields between the atoms (without a sample's shape). Half the change in each element's spin–orbit energy is Ca +0.00, Mn +0.57, O −0.03. That splits what two elements cause together equally between them, and would add up to the first part if second order were exact.", "Orbital moments are means over a site's atoms, projected on orthogonalised (Löwdin) atomic orbitals, in second variation, and positive where parallel to the atom's spin.", "The dipolar part is summed over the spin density of the run without spin–orbit coupling. It leaves out each atom's field on itself, taking an atom to be all the points that lie nearest to it. With touching spheres as the atoms, it would be +0.04 meV per magnetic atom, in place of +0.01.", "In its projected form, r²SCAN sees the spin density only along the direction that is being tested, so a tilt of the spins away from that direction has no exchange field.", "The finest k-mesh has 600 points, with a smearing of 0.05 eV. The directions are compared by their free energies at that smearing. The PAW data and the cutoff, of 594 eV, are the defaults of the DFT code.", "The remaining notes are on the crystal's structure and ground state.", "Another structure of this formula, one built by analogy in space group R-3c, lies 52 meV per atom below the crystal."]}, "run_times": {"this_property": ["r²SCAN single point, 2 runs (22 atoms, spin-polarised): 12 s (36 k-points) and 14 s (75 k-points) on 4 vCPUs (Intel Xeon).", "NumPy and SciPy, dipolar sum over the spin density: 12 s on 4 vCPUs (Intel Xeon).", "r²SCAN single point with force-theorem magnetic anisotropy, continued from the converged state (22 atoms, 75 k-points, 600-point k-mesh for the non-self-consistent bands, spin-polarised): 4.3 min on 4 vCPUs (Intel Xeon).", "Together these used 20 vCPU-minutes."]}}